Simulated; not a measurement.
{"material": "amorphous Ga₀.₆Al₀.₄O₁.₅ on monolayer MoTe₂", "family": "amorphous insulators on monolayer channels", "design": {"channel": "MoTe2", "host": "Ga", "guest": "Al", "share": 0.4, "nitrogen": 0}, "what": "one periodic stack of amorphous Ga₀.₆Al₀.₄O₁.₅ and monolayer MoTe₂, with two interfaces", "formula": "Al27Ga41Mo12H8O106Te24", "method": "A stack is periodic, with one perfect trigonal prismatic sheet of 12 formula units between the two faces of a film of the insulator. The film was melted and quenched alone by the learned potential PET-MAD, with every mass set to 25 u, and four hydrogens on each face, which extra anions balance (two H₂O in an oxide). Restraints kept it within 21 Å, the anions apart, and each hydrogen on an anion near its face. That potential, with D3's dispersion, laid the sheet on the film and set the stack's height. Then r²SCAN+rVV10 relaxed its atoms for up to about eight steps at Γ, and r²SCAN at one other k-point lined up the sheet and the film's middle by the potentials at their atoms. The insulator's edges are medians over 6 cells of the glass alone, which PET-MAD quenched and r²SCAN relaxed. They are from PBE0 with 1/ε∞ of exact exchange, in one snapshot of PET-MAD's zero-point and 300 K vibrations. The sheet is cut from the 2H crystal, as r²SCAN+rVV10 relaxes that. Its edges are the free sheet's in HSE06, each moved as spin–orbit coupling moves r²SCAN's. The code is our DFT code, but for the crystal, the spin–orbit shifts and the glass's ε∞, which are VASP's.", "check_against_measurements": {"summary": "This method failed its check, against 20 barriers for holes by photoemission on MoS₂ and WS₂ of one or more layers. A change of insulator was 1.31 eV off (root mean square), where 0.5 was allowed and predicting no change gives 1.28. The values were 1.0 eV off, and the worst, one each of TiO₂ and ZnO, 2.5 eV. Three changes of channel on silica were 0.95 eV off, against 0.57. Six conduction edges by internal photoemission were from 0.4 eV too low to 1.4 eV too high. These figures are from before hydrogen was tethered to the anions in the melt. The channel's gap, which the barrier for electrons subtracts, is unchecked, as are the density, the permittivity and the bonds.", "properties": {}}, "caveats": ["The barriers rest on the dipoles of the film's faces, which the potential and the assumed amount of hydrogen set, and the standard errors leave that out. The potential feels no long-range field, and nothing keeps a film unpolarised. So a stack's barriers are for the film's middle, between faces whose own can differ by 2 eV. An insulator that is grown on a sheet may meet it quite differently, and its screening of the sheet's gap isn't included.", "A stack has a gap if r²SCAN gives it over 0.3 eV at its one k-point. The others are averaged in, and the mean is unsound if they are the majority.", "By our own rule, a cell is partly crystallised if its cations' strongest Bragg peak is over half a perfect crystal's. Glassy ones have 0.15 to 0.4 of it, and some lie between.", "The hybrid's gaps of these glasses can miss those of real films by about 2 eV either way. Silica's is 9.9 eV against a measured 8.9 (Afanas'ev and Stesmans, 2000).", "The quick quench leaves defects in some films, such as molecules of water, or silicon with under four anions."], "this_stack": {"electron_barrier_ev": -0.155, "hole_barrier_ev": 4.165, "r2scan_gap_at_one_k_point_ev": 1.103}, "mean_of_all_stacks": {"electron_barrier_ev": 0.265, "hole_barrier_ev": 3.745, "percent_with_a_gap": 100.0}, "partly_crystallised": false, "strongest_bragg_peak_of_the_cations": 0.142, "closest_pair_across_without_hydrogen": {"atoms": "Te–O", "angstrom": 2.85}, "hydrogens_on_no_anion": 0, "oxygens_with_two_or_more_hydrogens": 1, "quench_ps": 15.0, "structure_from_learned_potential": {"lattice_angstrom": [[12.271, 0.0, 0.0], [-6.135, 10.627, 0.0], [0.0, 0.0, 25.523]], "sites_fractional": [["Mo", 0.1571, 0.6706, 0.056], ["Te", 0.8239, 0.3366, 0.9846], ["Te", 0.8239, 0.3353, 0.1247], ["Mo", 0.3238, 0.0051, 0.0556], ["Te", 0.991, 0.6712, 0.9854], ["Te", 0.9887, 0.6699, 0.1252], ["Mo", 0.1579, 0.1722, 0.0565], ["Te", 0.8224, 0.8365, 0.9866], ["Te", 0.8256, 0.8389, 0.1272], ["Mo", 0.3234, 0.5036, 0.0582], ["Te", 0.9908, 0.1712, 0.9861], ["Te", 0.9905, 0.1718, 0.1267], ["Mo", 0.4906, 0.8378, 0.0574], ["Te", 0.1591, 0.5044, 0.9861], ["Te", 0.1556, 0.5045, 0.1276], ["Mo", 0.4904, 0.3383, 0.0567], ["Te", 0.1573, 0.0056, 0.9853], ["Te", 0.1576, 0.0044, 0.1265], ["Mo", 0.658, 0.6703, 0.058], ["Te", 0.3247, 0.3394, 0.9864], ["Te", 0.3239, 0.3371, 0.1282], ["Mo", 0.8236, 0.0048, 0.0565], ["Te", 0.4916, 0.6699, 0.989], ["Te", 0.4908, 0.6713, 0.1283], ["Mo", 0.6569, 0.1704, 0.0556], ["Te", 0.325, 0.8372, 0.986], ["Te", 0.3222, 0.8382, 0.1261], ["Mo", 0.8229, 0.5029, 0.0552], ["Te", 0.4904, 0.172, 0.9855], ["Te", 0.4907, 0.1706, 0.1265], ["Mo", 0.9911, 0.8387, 0.0559], ["Te", 0.656, 0.5046, 0.9861], ["Te", 0.6583, 0.5026, 0.1275], ["Mo", 0.9914, 0.3378, 0.0556], ["Te", 0.6561, 0.0035, 0.9862], ["Te", 0.657, 0.0048, 0.1273], ["Ga", 0.207, 0.2279, 0.29], ["O", 0.8688, 0.5857, 0.3033], ["O", 0.7451, 0.1367, 0.7386], ["O", 0.8327, 0.6395, 0.415], ["O", 0.8088, 0.9068, 0.4529], ["Ga", 0.3137, 0.0019, 0.569], ["O", 0.4411, 0.1889, 0.3401], ["Al", 0.711, 0.2749, 0.5964], ["O", 0.3292, 0.1367, 0.8188], ["O", 0.1542, 0.8425, 0.5745], ["O", 0.1104, 0.4246, 0.7175], ["O", 0.6798, 0.0531, 0.4933], ["O", 0.6537, 0.4437, 0.5776], ["O", 0.6881, 0.3013, 0.3136], ["O", 0.5419, 0.7119, 0.6827], ["Al", 0.3284, 0.2862, 0.7069], ["O", 0.7798, 0.4587, 0.4768], ["Al", 0.2489, 0.5004, 0.4027], ["Ga", 0.0739, 0.5302, 0.3564], ["O", 0.7236, 0.2341, 0.4072], ["O", 0.5942, 0.4116, 0.3788], ["O", 0.1224, 0.6657, 0.2341], ["Al", 0.0759, 0.4631, 0.7828], ["O", 0.9954, 0.9318, 0.701], ["O", 0.191, 0.3816, 0.449], ["O", 0.191, 0.6041, 0.4162], ["Al", 0.5837, 0.0135, 0.75], ["Ga", 0.9482, 0.688, 0.3592], ["O", 0.6156, 0.6468, 0.6055], ["O", 0.5843, 0.0209, 0.6716], ["O", 0.3579, 0.6174, 0.8808], ["Ga", 0.083, 0.2525, 0.7166], ["O", 0.9654, 0.8445, 0.3658], ["O", 0.0645, 0.0093, 0.6021], ["O", 0.9133, 0.7974, 0.8007], ["Ga", 0.836, 0.3496, 0.4556], ["O", 0.8438, 0.8341, 0.6191], ["Ga", 0.9401, 0.0014, 0.6497], ["Ga", 0.7191, 0.4421, 0.2715], ["O", 0.8287, 0.1623, 0.8543], ["O", 0.0775, 0.0233, 0.7971], ["Ga", 0.5872, 0.2495, 0.3816], ["O", 0.76, 0.1603, 0.6095], ["O", 0.1023, 0.693, 0.3454], ["Al", 0.1959, 0.5489, 0.6719], ["O", 0.5035, 0.1566, 0.4449], ["O", 0.3657, 0.9658, 0.6362], ["O", 0.3403, 0.2968, 0.4418], ["O", 0.8652, 0.1922, 0.3282], ["Ga", 0.8106, 0.8303, 0.3884], ["Ga", 0.0417, 0.0175, 0.348], ["O", 0.471, 0.0583, 0.7432], ["O", 0.5539, 0.8575, 0.754], ["Al", 0.1476, 0.9348, 0.4491], ["O", 0.2094, 0.9016, 0.7601], ["Ga", 0.7514, 0.0498, 0.5581], ["O", 0.4138, 0.4325, 0.8314], ["Al", 0.211, 0.1709, 0.8145], ["Al", 0.4707, 0.53, 0.7767], ["O", 0.1026, 0.5918, 0.628], ["O", 0.5736, 0.4373, 0.2644], ["O", 0.9302, 0.3152, 0.5012], ["O", 0.457, 0.4468, 0.7149], ["O", 0.4126, 0.3975, 0.6113], ["O", 0.9413, 0.1476, 0.6716], ["Ga", 0.4196, 0.4675, 0.469], ["O", 0.3802, 0.7577, 0.5981], ["Ga", 0.4565, 0.8438, 0.2918], ["O", 0.5181, 0.7708, 0.4741], ["Al", 0.6754, 0.8057, 0.6296], ["Al", 0.4836, 0.3056, 0.5936], ["O", 0.073, 0.6063, 0.7754], ["O", 0.9079, 0.0107, 0.8739], ["O", 0.2519, 0.9262, 0.3948], ["Ga", 0.9275, 0.5363, 0.6474], ["O", 0.4679, 0.0076, 0.5463], ["O", 0.3604, 0.581, 0.7667], ["Ga", 0.1959, 0.1685, 0.6008], ["Al", 0.4651, 0.1043, 0.6742], ["O", 0.8743, 0.647, 0.6325], ["Ga", 0.8289, 0.3181, 0.3446], ["O", 0.5681, 0.237, 0.6317], ["O", 0.1973, 0.2483, 0.6631], ["O", 0.2697, 0.0265, 0.4976], ["O", 0.0695, 0.76, 0.4522], ["O", 0.3639, 0.1621, 0.7063], ["O", 0.8625, 0.4118, 0.5964], ["O", 0.0927, 0.1956, 0.3522], ["O", 0.1461, 0.0574, 0.4095], ["O", 0.4105, 0.5615, 0.4093], ["O", 0.7681, 0.5345, 0.7926], ["Ga", 0.6598, 0.9139, 0.4578], ["Ga", 0.2144, 0.7314, 0.5851], ["Ga", 0.0041, 0.858, 0.5626], ["Ga", 0.3764, 0.1833, 0.4724], ["Ga", 0.7422, 0.6155, 0.5868], ["O", 0.6269, 0.8932, 0.5859], ["O", 0.1652, 0.2422, 0.8653], ["Al", 0.8504, 0.2217, 0.7885], ["O", 0.6551, 0.6872, 0.3878], ["Al", 0.6355, 0.3969, 0.5105], ["O", 0.6187, 0.9988, 0.2902], ["O", 0.5981, 0.0194, 0.8231], ["Al", 0.2648, 0.8092, 0.3586], ["O", 0.8905, 0.0418, 0.5508], ["Ga", 0.9918, 0.4417, 0.5529], ["O", 0.1377, 0.4436, 0.8402], ["Al", 0.901, 0.7708, 0.6767], ["Ga", 0.5162, 0.7257, 0.3796], ["O", 0.2044, 0.275, 0.5487], ["Ga", 0.2705, 0.4249, 0.8462], ["Ga", 0.7515, 0.0214, 0.3365], ["O", 0.6222, 0.8371, 0.885], ["O", 0.9883, 0.2115, 0.7804], ["Ga", 0.1683, 0.222, 0.4198], ["O", 0.3322, 0.912, 0.3029], ["O", 0.1795, 0.061, 0.3003], ["O", 0.9291, 0.4428, 0.3959], ["Ga", 0.3019, 0.0337, 0.3341], ["O", 0.3829, 0.7663, 0.358], ["Ga", 0.0824, 0.2988, 0.5068], ["O", 0.0274, 0.157, 0.4648], ["Ga", 0.8829, 0.5043, 0.767], ["Ga", 0.0381, 0.2981, 0.3073], ["O", 0.0154, 0.7424, 0.7138], ["Al", 0.6652, 0.5557, 0.4127], ["Ga", 0.1468, 0.6689, 0.4696], ["O", 0.8217, 0.4615, 0.2164], ["Al", 0.6767, 0.8116, 0.7388], ["Ga", 0.4805, 0.3587, 0.321], ["O", 0.8618, 0.9612, 0.3388], ["O", 0.7656, 0.7274, 0.7146], ["Al", 0.7648, 0.089, 0.6738], ["O", 0.224, 0.2654, 0.759], ["Ga", 0.4775, 0.545, 0.6537], ["O", 0.4752, 0.2899, 0.5239], ["Al", 0.9406, 0.0081, 0.4922], ["O", 0.2688, 0.7186, 0.5171], ["Al", 0.5712, 0.1115, 0.4978], ["Al", 0.3392, 0.0627, 0.7648], ["Ga", 0.7272, 0.9809, 0.8486], ["O", 0.7808, 0.9248, 0.7881], ["O", 0.3357, 0.1524, 0.5977], ["O", 0.5545, 0.7558, 0.306], ["O", 0.9743, 0.4254, 0.2967], ["O", 0.6198, 0.667, 0.7869], ["O", 0.1616, 0.445, 0.3448], ["Al", 0.9184, 0.9389, 0.817], ["Al", 0.1529, 0.7423, 0.7365], ["O", 0.7474, 0.9303, 0.6791], ["O", 0.6368, 0.9118, 0.3867], ["O", 0.3952, 0.7662, 0.2299], ["Ga", 0.995, 0.1836, 0.856], ["O", 0.8613, 0.4406, 0.7021], ["Al", 0.0535, 0.8888, 0.7565], ["Ga", 0.4179, 0.7198, 0.7278], ["O", 0.2647, 0.7045, 0.7049], ["O", 0.0259, 0.9294, 0.4962], ["Al", 0.2825, 0.4284, 0.5803], ["O", 0.1294, 0.424, 0.5609], ["O", 0.8624, 0.705, 0.5349], ["O", 0.6698, 0.2573, 0.5284], ["O", 0.3806, 0.5363, 0.5284], ["O", 0.0133, 0.5783, 0.5145], ["O", 0.9094, 0.3808, 0.7969], ["O", 0.5899, 0.5063, 0.4746], ["Ga", 0.9649, 0.5477, 0.2533], ["O", 0.3074, 0.5227, 0.639], ["Ga", 0.4135, 0.7054, 0.5299], ["Ga", 0.4936, 0.9292, 0.611], ["O", 0.3369, 0.3584, 0.3202], ["O", 0.1007, 0.2566, 0.2512], ["Ga", 0.9053, 0.6338, 0.4808], ["Al", 0.7653, 0.6677, 0.7785], ["H", 0.1467, 0.743, 0.2528], ["H", 0.3043, 0.727, 0.2299], ["H", 0.5259, 0.6833, 0.2836], ["H", 0.62, 0.0765, 0.282], ["H", 0.6022, 0.0889, 0.8422], ["H", 0.3043, 0.6391, 0.861], ["H", 0.6605, 0.7851, 0.884], ["H", 0.4448, 0.6828, 0.8736]]}, "structure_after_r2scan": {"lattice_angstrom": [[12.271, 0.0, 0.0], [-6.135, 10.627, 0.0], [0.0, 0.0, 25.523]], "sites_fractional": [["Mo", 0.1643, 0.6868, 0.0497], ["Te", 0.8227, 0.3531, 0.9747], ["Te", 0.8217, 0.3476, 0.1191], ["Mo", 0.314, 0.0115, 0.0474], ["Te", 0.9888, 0.6857, 0.9823], ["Te", 0.9863, 0.6851, 0.1153], ["Mo", 0.1664, 0.1872, 0.0469], ["Te", 0.8208, 0.8469, 0.9776], ["Te", 0.8256, 0.8558, 0.1218], ["Mo", 0.3128, 0.5106, 0.0514], ["Te", 0.9891, 0.1883, 0.9815], ["Te", 0.9898, 0.186, 0.1138], ["Mo", 0.4889, 0.8605, 0.0499], ["Te", 0.1583, 0.5226, 0.9778], ["Te", 0.1523, 0.5183, 0.1221], ["Mo", 0.49, 0.3636, 0.0483], ["Te", 0.1557, 0.0189, 0.975], ["Te", 0.1585, 0.0224, 0.1201], ["Mo", 0.6678, 0.6841, 0.0515], ["Te", 0.3242, 0.3598, 0.9767], ["Te", 0.3219, 0.3502, 0.1213], ["Mo", 0.8127, 0.0085, 0.0474], ["Te", 0.492, 0.6838, 0.9866], ["Te", 0.4909, 0.686, 0.1184], ["Mo", 0.6653, 0.1844, 0.0467], ["Te", 0.3229, 0.851, 0.9767], ["Te", 0.3219, 0.8553, 0.1209], ["Mo", 0.8115, 0.507, 0.0486], ["Te", 0.4896, 0.1878, 0.9804], ["Te", 0.4907, 0.1862, 0.1142], ["Mo", 0.9907, 0.8637, 0.0488], ["Te", 0.657, 0.5211, 0.9764], ["Te", 0.6561, 0.515, 0.1224], ["Mo", 0.9893, 0.3627, 0.0475], ["Te", 0.6529, 0.015, 0.9761], ["Te", 0.6573, 0.0201, 0.1205], ["Ga", 0.2056, 0.2268, 0.2935], ["O", 0.8687, 0.5828, 0.304], ["O", 0.7476, 0.1346, 0.7407], ["O", 0.8341, 0.6369, 0.4164], ["O", 0.8105, 0.9046, 0.4547], ["Ga", 0.315, 0.9992, 0.5708], ["O", 0.4409, 0.1874, 0.3429], ["Al", 0.7129, 0.2725, 0.5978], ["O", 0.3286, 0.1336, 0.8194], ["O", 0.155, 0.8392, 0.5772], ["O", 0.1115, 0.4203, 0.7202], ["O", 0.6819, 0.0507, 0.4946], ["O", 0.6547, 0.4407, 0.5793], ["O", 0.6879, 0.3022, 0.3165], ["O", 0.5445, 0.7119, 0.6828], ["Al", 0.3289, 0.2823, 0.7086], ["O", 0.7792, 0.4557, 0.4778], ["Al", 0.2491, 0.4983, 0.4041], ["Ga", 0.0742, 0.5297, 0.3573], ["O", 0.7252, 0.2325, 0.4092], ["O", 0.5932, 0.4083, 0.3831], ["O", 0.12, 0.6566, 0.2361], ["Al", 0.0814, 0.4582, 0.7868], ["O", 0.9972, 0.9257, 0.7025], ["O", 0.1936, 0.3803, 0.4507], ["O", 0.1915, 0.6014, 0.4184], ["Al", 0.5864, 0.0137, 0.7531], ["Ga", 0.9475, 0.6854, 0.3594], ["O", 0.6179, 0.644, 0.6072], ["O", 0.587, 0.0213, 0.6726], ["O", 0.3595, 0.6182, 0.8792], ["Ga", 0.0835, 0.2479, 0.7204], ["O", 0.9644, 0.8417, 0.3671], ["O", 0.0653, 0.0074, 0.604], ["O", 0.9099, 0.7936, 0.8024], ["Ga", 0.8383, 0.3482, 0.4572], ["O", 0.846, 0.8297, 0.6209], ["Ga", 0.9414, 0.9976, 0.6527], ["Ga", 0.7159, 0.4405, 0.2725], ["O", 0.826, 0.1575, 0.8564], ["O", 0.0763, 0.0174, 0.799], ["Ga", 0.5884, 0.2471, 0.3833], ["O", 0.7638, 0.1592, 0.6111], ["O", 0.1026, 0.692, 0.3484], ["Al", 0.1973, 0.5444, 0.6751], ["O", 0.5046, 0.1531, 0.4466], ["O", 0.368, 0.9636, 0.6375], ["O", 0.3407, 0.2935, 0.4441], ["O", 0.8645, 0.1903, 0.3304], ["Ga", 0.8106, 0.8283, 0.3898], ["Ga", 0.0412, 0.0152, 0.3501], ["O", 0.4711, 0.0541, 0.7444], ["O", 0.556, 0.8574, 0.7541], ["Al", 0.1485, 0.932, 0.4511], ["O", 0.2091, 0.8974, 0.7616], ["Ga", 0.7539, 0.0488, 0.5595], ["O", 0.4111, 0.4304, 0.8323], ["Al", 0.2086, 0.1658, 0.8164], ["Al", 0.464, 0.5276, 0.7783], ["O", 0.1039, 0.5868, 0.6298], ["O", 0.5722, 0.4407, 0.2699], ["O", 0.9317, 0.3125, 0.5029], ["O", 0.4554, 0.444, 0.7167], ["O", 0.4148, 0.396, 0.6124], ["O", 0.9431, 0.1444, 0.6742], ["Ga", 0.4195, 0.4652, 0.4705], ["O", 0.3832, 0.7566, 0.6006], ["Ga", 0.4541, 0.8404, 0.2921], ["O", 0.5184, 0.7694, 0.477], ["Al", 0.6768, 0.8029, 0.6306], ["Al", 0.4847, 0.303, 0.5951], ["O", 0.0783, 0.6024, 0.778], ["O", 0.903, 0.0052, 0.8755], ["O", 0.2518, 0.9248, 0.3963], ["Ga", 0.9296, 0.5327, 0.6498], ["O", 0.4701, 0.0056, 0.5477], ["O", 0.3585, 0.5812, 0.7634], ["Ga", 0.1969, 0.1662, 0.6027], ["Al", 0.4684, 0.1012, 0.6759], ["O", 0.8744, 0.6419, 0.6349], ["Ga", 0.8289, 0.3172, 0.3458], ["O", 0.5696, 0.2341, 0.6329], ["O", 0.1993, 0.2473, 0.6643], ["O", 0.2714, 0.0229, 0.4993], ["O", 0.0716, 0.7587, 0.4554], ["O", 0.3661, 0.1593, 0.7071], ["O", 0.8636, 0.41, 0.598], ["O", 0.0897, 0.1923, 0.355], ["O", 0.1436, 0.0537, 0.4122], ["O", 0.4112, 0.5597, 0.4108], ["O", 0.7706, 0.531, 0.793], ["Ga", 0.6608, 0.9102, 0.4597], ["Ga", 0.2168, 0.7295, 0.589], ["Ga", 0.0046, 0.8556, 0.565], ["Ga", 0.3779, 0.1801, 0.474], ["Ga", 0.744, 0.6124, 0.5886], ["O", 0.6295, 0.8916, 0.5873], ["O", 0.1643, 0.234, 0.8678], ["Al", 0.854, 0.2172, 0.7914], ["O", 0.6559, 0.6852, 0.3897], ["Al", 0.6366, 0.3955, 0.5121], ["O", 0.617, 0.9949, 0.2935], ["O", 0.5973, 0.0168, 0.825], ["Al", 0.2654, 0.8086, 0.3597], ["O", 0.8912, 0.0377, 0.5528], ["Ga", 0.9931, 0.439, 0.5549], ["O", 0.1412, 0.4361, 0.844], ["Al", 0.9007, 0.7651, 0.6792], ["Ga", 0.5156, 0.7226, 0.3799], ["O", 0.2062, 0.2728, 0.5503], ["Ga", 0.2722, 0.4165, 0.859], ["Ga", 0.7511, 0.0199, 0.3383], ["O", 0.6144, 0.8183, 0.8773], ["O", 0.9907, 0.2066, 0.7841], ["Ga", 0.1691, 0.2199, 0.4214], ["O", 0.3349, 0.9126, 0.3049], ["O", 0.1794, 0.06, 0.3028], ["O", 0.9301, 0.441, 0.3974], ["Ga", 0.3029, 0.0325, 0.3351], ["O", 0.3829, 0.764, 0.3592], ["Ga", 0.0846, 0.2972, 0.5085], ["O", 0.029, 0.1551, 0.4672], ["Ga", 0.8883, 0.5014, 0.7697], ["Ga", 0.0367, 0.2975, 0.3082], ["O", 0.0128, 0.7345, 0.7174], ["Al", 0.6665, 0.5544, 0.4151], ["Ga", 0.1482, 0.6664, 0.4718], ["O", 0.8149, 0.4518, 0.2179], ["Al", 0.6782, 0.8102, 0.7398], ["Ga", 0.4792, 0.3574, 0.3254], ["O", 0.8612, 0.9597, 0.341], ["O", 0.7646, 0.7235, 0.7162], ["Al", 0.7672, 0.0876, 0.6758], ["O", 0.2234, 0.2578, 0.76], ["Ga", 0.478, 0.5425, 0.6556], ["O", 0.4773, 0.2869, 0.5252], ["Al", 0.9425, 0.0059, 0.4942], ["O", 0.2672, 0.7132, 0.5205], ["Al", 0.5736, 0.1093, 0.499], ["Al", 0.3395, 0.0595, 0.7659], ["Ga", 0.7261, 0.9756, 0.852], ["O", 0.7806, 0.9228, 0.7887], ["O", 0.3367, 0.1501, 0.5984], ["O", 0.5531, 0.752, 0.307], ["O", 0.9736, 0.4228, 0.2979], ["O", 0.6171, 0.6638, 0.788], ["O", 0.1605, 0.4429, 0.3466], ["Al", 0.917, 0.9369, 0.8186], ["Al", 0.1535, 0.7384, 0.739], ["O", 0.7502, 0.9283, 0.6797], ["O", 0.6371, 0.9078, 0.3887], ["O", 0.3951, 0.7655, 0.2303], ["Ga", 0.9928, 0.1816, 0.8659], ["O", 0.8655, 0.4372, 0.7045], ["Al", 0.0524, 0.8834, 0.7595], ["Ga", 0.4203, 0.7227, 0.7267], ["O", 0.2646, 0.704, 0.705], ["O", 0.0277, 0.9273, 0.4988], ["Al", 0.284, 0.4258, 0.5822], ["O", 0.1303, 0.4208, 0.5627], ["O", 0.8642, 0.7013, 0.5368], ["O", 0.6722, 0.2547, 0.5299], ["O", 0.3807, 0.5339, 0.53], ["O", 0.0117, 0.5716, 0.5146], ["O", 0.9138, 0.3771, 0.7988], ["O", 0.5905, 0.506, 0.477], ["Ga", 0.9606, 0.5412, 0.2521], ["O", 0.3086, 0.5209, 0.6404], ["Ga", 0.4134, 0.7027, 0.5323], ["Ga", 0.497, 0.9282, 0.6123], ["O", 0.3333, 0.3526, 0.3272], ["O", 0.1008, 0.2541, 0.2536], ["Ga", 0.9066, 0.6311, 0.4822], ["Al", 0.7628, 0.6624, 0.7804], ["H", 0.1304, 0.74, 0.2347], ["H", 0.3041, 0.7271, 0.229], ["H", 0.5321, 0.6832, 0.2832], ["H", 0.6246, 0.0691, 0.2768], ["H", 0.6002, 0.0846, 0.8452], ["H", 0.3008, 0.6347, 0.8606], ["H", 0.6249, 0.7596, 0.8551], ["H", 0.4448, 0.6918, 0.8759]]}, "definitions": "The barrier for holes is the channel's valence edge less the insulator's, and that for electrons is the insulator's conduction edge less the channel's. By our own rule, the glass's valence edge passes over one filled level for every 20 anions, which in oxides usually puts it 0.2 to 0.7 eV under the highest, and with nitrogen can put it further. Its conduction edge passes over up to as many empty levels that are spread over fewer than ten atoms.", "run_times": ["r²SCAN and HSE06 on the channel in our DFT code, 2 runs (3 to 12 atoms): 17 to 235 s each on 16 vCPUs (AMD EPYC, Intel Xeon).", "melt, quench and vibrations of the glass with PET-MAD, 6 runs (125 atoms): 1,431 to 3,516 s each on 4 vCPUs (AMD EPYC, Intel Xeon).", "r²SCAN relaxation of the glass in our DFT code, 6 runs (125 atoms): 185 to 654 s each on 16 vCPUs (AMD EPYC, Intel Xeon).", "levels of the glass in our DFT code, once with HSE06 and twice with dielectric-dependent PBE0, 6 runs (125 atoms): 289 to 630 s each on 16 vCPUs (AMD EPYC, Intel Xeon).", "melt and quench of the film with PET-MAD, 16 runs (182 atoms): 1,512 to 4,133 s each on 4 vCPUs (AMD EPYC, Intel Xeon).", "relaxation of the sheet on the film with PET-MAD and D3, 16 runs (218 atoms): 268 to 1,009 s each on 4 vCPUs (AMD EPYC, Intel Xeon).", "r²SCAN+rVV10 relaxation of the stack in our DFT code, 16 runs (218 atoms): 98 to 189 s each on 16 vCPUs (AMD EPYC, Intel Xeon)."]}